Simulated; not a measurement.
{"subject": "A step of wet etching: the Ga–As bond of Ga(OH)₂(H₂O)–AsH₂, attacked in water by H₃O⁺ (hydrolysis), with 3 further water molecules", "context": "The cluster is a free molecule that stands for one site of GaAs, with no lattice to hold it. A metal starts with at most four neighbours here, fewer than it has in many solids, and so may react far more easily than its film. Its levels include its uptake of water, which is taken to be fast, so they aren't like for like with a nonmetal's. It can take up only the case's own few waters, which it shares with any second metal, so it may still have too few. The etchant is met in acid baths. Clusters and etchants are crossed systematically, so this needn't be a workable etch, and one step's rate isn't a film's etch rate.", "cluster_smiles": "[OH][Ga:1]([OH])(<-[OH2])[AsH2:2]", "etchant_smiles": "[OH3+:3]", "numbered_atoms": "1 is the centre, 2 leaves it, and 3 or an atom like it attacks. Protons on N, O, S and halogens are free to move, so the names are of the starting forms.", "total_charge": 1, "method": {"search": "A learned potential (OrbMol-v2), with a correction for the solvent that we fitted to DFT, searched at random for the complexes, intermediates and saddles, with protons passing directly or by way of the other molecules. It kept only paths on which the named etchant breaks the named bond, though a water may bind the centre too, and which leave the cluster's other bonds whole. So an attack by another of the molecules, on another bond or on a capping group may be faster. Most of that search ran on a quicker network that we taught to copy the potential, which then refined the lowest. A second search tried more of the waters on each metal, and other ways of sharing them and their protons, at the minima and saddles of the likelier paths, and a third did so again at those that then seemed to decide the barrier. DFT converged those that seemed clearly lower, and ωB97M-V chose among them. B3LYP-D4 binds each of a metal's ligands about 10 kJ/mol more weakly than ωB97M-V. That, and its liking for H₃O⁺, were then allowed for in choosing those forms, the paths and the side wells. All structures are closed shells, so no path by way of radicals, or of the solid's own electrons and holes, was searched.", "structures_and_vibrations": "B3LYP-D4 in PySCF, in a C-PCM continuum of water with SMD's radii (but at least 2 Å for metals), then converged the lowest candidates, followed each saddle downhill to both its ends by relaxations in short steps, and gave the vibrations, by differences of its forces. Its basis is def2-SVP on H to F, and def2-TZVP on heavier atoms without the main groups' f functions, with diffuse functions on N, chalcogens and halogens. Every structure, vibration and energy here is from DFT or beyond. ", "energies": "Final energies are single points by PySCF, in the def2-TZVPD basis with density fitting, in SMD's continuum of water at 25 °C, with SMD18's radii for Br and I and at least 2 Å for each metal. Elements past Kr have def2's scalar-relativistic core potentials, and there is no other relativity, no spin–orbit coupling and no counterpoise correction. The second continuum is C-PCM, with 1.2 times the van der Waals radii (1.32 Å for H, and at least 2.4 Å for metals) and no surface tensions. The values in a vacuum are on the same structures. There most ions with two or more negative charges don't bind their last electrons, which only the basis holds in. CCSD(T) is a composite estimate of its basis limit in a vacuum, with ωB97M-V's solvation energy added: Hartree–Fock in quadruple zeta, MP2's correlation extrapolated from triple and quadruple zeta (both by PySCF), and Psi4's DLPNO-CCSD(T) less its local MP2 in triple zeta, with its normal cut-offs, but for a tight one on pairs and looser ones on triples. The bases are jun-cc-pV(n+d)Z for H, B to F and Al to Cl, cc-pwCVnZ for the d block, and aug-cc-pwCVnZ less its highest diffuse shell for the heavier p block, with core potentials from Cu on. The d block's outer cores and the heavier p block's d shells are correlated, and other cores are frozen. On 14 small reactions of ours, the local approximation was 0.014 eV (0.6% of their mean size) from canonical CCSD(T) on average, and at most 0.04 eV (3%), and bound every complex a little too weakly.", "charges_and_bond_orders": "Charges, Wiberg's bond orders (both in intrinsic atomic orbitals) and frontier levels are ωB97M-V's in SMD. Atoms are numbered by their lines in that point's own structure, and angles are in degrees.", "free_energies": "A free energy adds to each method's energy the zero-point and thermal terms of a rigid rotor and harmonic oscillator, with Grimme's free-rotor entropy for soft modes, at 1 mol/L. Each state is the lowest arrangement that was found for it, with no symmetry number or entropy of conformers, so values are for one bond. Changes of conformer and of hydrogen bonds, the moves of protons away from an intermediate's centre or within the reactants' and products' complexes, and a metal's uptake of water are all taken to be fast.", "barriers_and_rates": "The barrier is the largest rise in free energy along the path, from the separate reactants, their complex, or any intermediate that is reached before that rise's top. B3LYP-D4, with estimated thermal terms, judges which minima off the path are so reached. But where such a minimum seemed deep enough to raise the barrier, and its way in lay within about 30 kJ/mol of that top, ωB97M-V at 25 °C settles it for all methods. Every method's barrier is along the path that is lowest by ωB97M-V, which needn't be its own lowest. Rates are Eyring's, with no tunnelling or recrossing. The continuum is that of pure water at 25 °C at every temperature, which is a rough stand-in for a hot or concentrated bath, and its own entropy is counted in the energy. Bringing molecules together costs a gas's entropy here, so a barrier from the separate reactants probably grows too fast with temperature, by roughly 15 kJ/mol in 100 K, and these rates give no reliable activation energy."}, "known_errors": "These calculations missed their check against measurements, in every method. On 31 measured rates of molecules in water, ωB97M-V's barriers are 13 kJ/mol (17%) off on average, which is over a hundredfold in rate. It orders 49 of 53 clearly different pairs of molecules' rates rightly, but its differences are about as far off as the measured ones are large. Against 19 etch rates of Si, Ge and their compounds, each taken as one site's barrier, it's 27 kJ/mol (30%) off, and orders only 16 of 21 clear pairs rightly, so it doesn't predict selectivities. Its 22 activation energies are 30 kJ/mol (51%) too low on average. No molecule tested an oxidation, fluoride's attack on Si, or any bond of Si or Ge but Si–O, and nothing tested HfO₂, ZrO₂, a low-k film or any III–V compound but AlN. For metals, ωB97M-V's barriers are 15 kJ/mol (29%) too low on average for eight exchanges on dissolved Al and Ga. Against nine etch rates of metals' oxides they are 44 (54%) too low, and order only 8 of 14 clear pairs rightly. Water's own path also runs in such a bath, so a barrier above water's doesn't mean that this etchant slows the step. In our own tests, three new searches in place of the one, with an earlier and less thorough way of following them up, moved 102 barriers by 4 kJ/mol (6%) on average, 13 of them by over 10, and by at most 26. Converging and vibrating the structures again in a triple-zeta basis on every atom moved 21 smaller cases' barriers by 1.2 kJ/mol (1.4%) on average, and by at most 4. The forces leave out the grid's response. Adding it, on a finer grid, moved 34 structures' free energies by 0.3 kJ/mol on average (0.4% of a typical barrier), and by at most 3.", "separate_reactants": {"about": "The zero of every level is the cluster alone at 1 mol/L, and the etchant together with its waters at 1 mol/L, each in the continuum. Its metal has taken up no more water there, so the other levels include any that it then binds.", "cluster": {"centre": "Ga2", "centre's_charge": 1.08, "centre's_neighbours": [{"atoms": "Ga2–As5", "group": "AsH₂, which leaves", "length_ang": 2.428, "bond_order": 0.95, "charge": -0.14}, {"atoms": "Ga2–O1", "group": "OH", "length_ang": 1.856, "bond_order": 0.68, "charge": -0.94, "hydrogen_bonds_accepted": 0, "angle_from_the_leaving_atom": 122}, {"atoms": "Ga2–O3", "group": "OH₂", "length_ang": 2.097, "bond_order": 0.33, "charge": -0.68, "hydrogen_bonds_accepted": 0, "angle_from_the_leaving_atom": 106}, {"atoms": "Ga2–O4", "group": "OH", "length_ang": 1.854, "bond_order": 0.68, "charge": -0.94, "hydrogen_bonds_accepted": 0, "angle_from_the_leaving_atom": 123}], "highest_filled_eV": -8.891, "lowest_empty_eV": 0.555}, "etchant_with_its_waters": {"molecules": "H₃O⁺ + 3 H₂O", "highest_filled_eV": -12.24, "imaginary_modes_counted_as_real_per_cm": ["30i"]}}, "mechanism": "hydrolysis, in which the metal's uptake of water isn't counted as a step of its own", "lowest_path_found": [{"point": "the reactants' complex", "molecules": "AsGaH₇O₃⁺ + 4 H₂O", "free_energy_at_25_C_kJ_per_mol": {"ωB97M-V": -10.9, "PBE0-D3(BJ)": -17.0, "r²SCAN-D4": -16.8, "LC-ωPBE-D3(BJ)": -6.7, "CCSD(T)": -6.9, "ωB97M-V in C-PCM": -17.2}, "energy_without_thermal_terms_by_ωB97M-V_kJ_per_mol": -92.3, "centre": "Ga2", "centre's_charge": 1.09, "centre's_neighbours": [{"atoms": "Ga2–As5", "group": "AsH₂, which leaves", "length_ang": 2.413, "bond_order": 1.02, "charge": -0.07}, {"atoms": "Ga2–O1", "group": "OH", "length_ang": 1.854, "bond_order": 0.66, "charge": -0.88, "hydrogen_bonds_accepted": 1, "angle_from_the_leaving_atom": 130}, {"atoms": "Ga2–O3", "group": "OH₂", "length_ang": 1.957, "bond_order": 0.47, "charge": -0.72, "hydrogen_bonds_accepted": 0, "angle_from_the_leaving_atom": 114}, {"atoms": "Ga2–O4", "group": "OH₂", "length_ang": 2.001, "bond_order": 0.42, "charge": -0.69, "hydrogen_bonds_accepted": 0, "angle_from_the_leaving_atom": 109}]}, {"point": "saddle 1", "what": "Between the two ends of its descents, H20 moves from O7 to As5.", "unstable_mode_per_cm": "980i", "that_mode_mostly_changes": ["O7–H20", "As5–H20"], "free_energy_at_25_C_kJ_per_mol": {"ωB97M-V": 62.3, "PBE0-D3(BJ)": 45.4, "r²SCAN-D4": 44.0, "LC-ωPBE-D3(BJ)": 48.9, "CCSD(T)": 71.8, "ωB97M-V in C-PCM": 67.0}, "energy_without_thermal_terms_by_ωB97M-V_kJ_per_mol": -4.7, "centre": "Ga2", "centre's_charge": 1.17, "centre's_neighbours": [{"atoms": "Ga2–As5", "group": "AsH₃, which leaves", "length_ang": 2.425, "bond_order": 0.82, "charge": 0.15}, {"atoms": "Ga2–O1", "group": "OH", "length_ang": 1.84, "bond_order": 0.72, "charge": -0.92, "hydrogen_bonds_accepted": 0, "angle_from_the_leaving_atom": 124}, {"atoms": "Ga2–O3", "group": "OH", "length_ang": 1.861, "bond_order": 0.65, "charge": -0.89, "hydrogen_bonds_accepted": 1, "angle_from_the_leaving_atom": 107}, {"atoms": "Ga2–O4", "group": "OH₂", "length_ang": 1.982, "bond_order": 0.42, "charge": -0.71, "hydrogen_bonds_accepted": 0, "angle_from_the_leaving_atom": 108}], "other_changing_bonds": [{"atoms": "As5–H20", "length_ang": 1.686, "bond_order": 0.64}, {"atoms": "O7–H20", "length_ang": 1.357, "bond_order": 0.3}]}, {"point": "intermediate 1", "what": "an intermediate with the bond whole, and no new group other than water on the metal", "molecules": "AsGaH₇O₃⁺ + 4 H₂O", "free_energy_at_25_C_kJ_per_mol": {"ωB97M-V": 14.0, "PBE0-D3(BJ)": 7.0, "r²SCAN-D4": 7.9, "LC-ωPBE-D3(BJ)": -0.5, "CCSD(T)": 21.7, "ωB97M-V in C-PCM": 31.6}, "energy_without_thermal_terms_by_ωB97M-V_kJ_per_mol": -53.7, "centre": "Ga2", "centre's_charge": 1.22, "centre's_neighbours": [{"atoms": "Ga2–As5", "group": "AsH₃, which leaves", "length_ang": 2.463, "bond_order": 0.73, "charge": 0.43}, {"atoms": "Ga2–O1", "group": "OH", "length_ang": 1.839, "bond_order": 0.69, "charge": -0.87, "hydrogen_bonds_accepted": 1, "angle_from_the_leaving_atom": 115}, {"atoms": "Ga2–O4", "group": "OH₂", "length_ang": 1.929, "bond_order": 0.48, "charge": -0.73, "hydrogen_bonds_accepted": 0, "angle_from_the_leaving_atom": 103}, {"atoms": "Ga2–O7", "group": "OH", "length_ang": 1.844, "bond_order": 0.67, "charge": -0.88, "hydrogen_bonds_accepted": 1, "angle_from_the_leaving_atom": 113}]}, {"point": "saddle 2", "what": "Between the two ends of its descents, Ga2–As5 breaks.", "unstable_mode_per_cm": "32i", "that_mode_mostly_changes": ["Ga2–As5"], "free_energy_at_25_C_kJ_per_mol": {"ωB97M-V": 8.1, "PBE0-D3(BJ)": 10.9, "r²SCAN-D4": 3.8, "LC-ωPBE-D3(BJ)": 6.7, "CCSD(T)": 17.6, "ωB97M-V in C-PCM": 11.2}, "energy_without_thermal_terms_by_ωB97M-V_kJ_per_mol": -57.0, "note": "By ωB97M-V, with the thermal terms, it lies under a neighbouring minimum, and so is no barrier from that side.", "centre": "Ga2", "centre's_charge": 1.37, "centre's_neighbours": [{"atoms": "Ga2–As5", "group": "AsH₃, which leaves", "length_ang": 3.337, "bond_order": 0.17, "charge": 0.17}, {"atoms": "Ga2–O1", "group": "OH", "length_ang": 1.816, "bond_order": 0.75, "charge": -0.91, "hydrogen_bonds_accepted": 0, "angle_from_the_leaving_atom": 84}, {"atoms": "Ga2–O3", "group": "OH", "length_ang": 1.833, "bond_order": 0.67, "charge": -0.87, "hydrogen_bonds_accepted": 1, "angle_from_the_leaving_atom": 81}, {"atoms": "Ga2–O4", "group": "OH₂", "length_ang": 1.952, "bond_order": 0.45, "charge": -0.7, "hydrogen_bonds_accepted": 0, "angle_from_the_leaving_atom": 170}, {"atoms": "Ga2–O7", "group": "OH₂", "length_ang": 1.94, "bond_order": 0.45, "charge": -0.7, "hydrogen_bonds_accepted": 0, "angle_from_the_leaving_atom": 75}]}, {"point": "the products' complex", "molecules": "GaH₆O₄⁺ + AsH₃ + 3 H₂O", "free_energy_at_25_C_kJ_per_mol": {"ωB97M-V": 3.8, "PBE0-D3(BJ)": 3.9, "r²SCAN-D4": -0.8, "LC-ωPBE-D3(BJ)": 0.7, "CCSD(T)": 10.4, "ωB97M-V in C-PCM": 10.2}, "energy_without_thermal_terms_by_ωB97M-V_kJ_per_mol": -57.3, "centre": "Ga2", "centre's_charge": 1.44, "centre's_neighbours": [{"atoms": "Ga2–As5", "group": "AsH₃, which leaves", "length_ang": 3.949, "bond_order": 0, "charge": 0.13}, {"atoms": "Ga2–O1", "group": "OH", "length_ang": 1.826, "bond_order": 0.7, "charge": -0.87, "hydrogen_bonds_accepted": 1}, {"atoms": "Ga2–O3", "group": "OH", "length_ang": 1.814, "bond_order": 0.75, "charge": -0.91, "hydrogen_bonds_accepted": 0}, {"atoms": "Ga2–O4", "group": "OH₂", "length_ang": 1.943, "bond_order": 0.45, "charge": -0.71, "hydrogen_bonds_accepted": 0}, {"atoms": "Ga2–O7", "group": "OH₂", "length_ang": 1.922, "bond_order": 0.47, "charge": -0.7, "hydrogen_bonds_accepted": 0}], "imaginary_modes_counted_as_real_per_cm": ["6i"]}], "barrier": {"at_25_C_kJ_per_mol": {"ωB97M-V": 73.2, "PBE0-D3(BJ)": 62.4, "r²SCAN-D4": 60.8, "LC-ωPBE-D3(BJ)": 55.6, "CCSD(T)": 78.7, "ωB97M-V in C-PCM": 84.2}, "range_over_the_methods_kJ_per_mol": 28.6, "that_range_as_percent_of_ωB97M-V's_barrier": 39, "by_ωB97M-V_it_runs": "from the reactants' complex to saddle 1", "its_parts_by_ωB97M-V_kJ_per_mol": {"energy_in_a_vacuum": 136.8, "the_continuum": -49.2, "zero_point_energy": -15.0, "thermal_enthalpy": -0.6, "minus_T_times_entropy": 1.3}, "the_same_rise_by_the_structures'_B3LYP-D4_kJ_per_mol": 67.7}, "rates": [{"celsius": 25, "barrier_by_ωB97M-V_kJ_per_mol": 73.2, "log10_of_the_rate_per_second_with_1_mol_per_L_of_etchant": {"ωB97M-V": 0.0, "PBE0-D3(BJ)": 1.9, "r²SCAN-D4": 2.1, "LC-ωPBE-D3(BJ)": 3.1, "CCSD(T)": -1.0, "ωB97M-V in C-PCM": -2.0}}, {"celsius": 80, "barrier_by_ωB97M-V_kJ_per_mol": 74.6, "log10_of_the_rate_per_second_with_1_mol_per_L_of_etchant": {"ωB97M-V": 1.8, "PBE0-D3(BJ)": 3.6, "r²SCAN-D4": 3.9, "LC-ωPBE-D3(BJ)": 3.8, "CCSD(T)": 0.4, "ωB97M-V in C-PCM": 0.4}}, {"celsius": 160, "barrier_by_ωB97M-V_kJ_per_mol": 92.3, "log10_of_the_rate_per_second_with_1_mol_per_L_of_etchant": {"ωB97M-V": 1.8, "PBE0-D3(BJ)": 3.9, "r²SCAN-D4": 4.0, "LC-ωPBE-D3(BJ)": 3.4, "CCSD(T)": 0.7, "ωB97M-V in C-PCM": 1.3}}], "net_reaction": {"about": "That bond's reaction with the neutral reagent, between separate molecules in the continuum with no explicit water, each at 1 mol/L but for water, which is pure. Against eight measured equilibria, ωB97M-V's net reactions are 28 kJ/mol (109%) too favourable for the four in which HF replaces a borate's OH, and 6 (47%) off on average for the rest.", "smiles": "O + [OH][Ga]([OH])(<-[OH2])[AsH2] >> [AsH3] + [OH][Ga]([OH])([OH])<-[OH2]", "free_energy_at_25_C_kJ_per_mol": {"ωB97M-V": -3.9, "PBE0-D3(BJ)": 5.7, "r²SCAN-D4": -3.4, "LC-ωPBE-D3(BJ)": -3.9, "CCSD(T)": -2.5, "ωB97M-V in C-PCM": -4.3}, "energy_without_thermal_terms_by_ωB97M-V_kJ_per_mol": 14.1}, "starts_in_the_search": 10314, "series": ["Ga(OH)₂(H₂O) bound to an element of group V, in which what changes is the group that leaves", "M(OH)₂(H₂O)–AsH₂, in which what changes is the element M", "Ga(OH)₂(H₂O)–AsH₂ with each etchant"], "structures_ang": {"the separate cluster": ["O 1.204 1.830 0.206", "Ga 0.105 0.478 -0.433", "O -0.895 -0.061 1.330", "O -1.271 1.436 -1.225", "As 0.986 -1.588 -1.354", "H 2.050 1.479 0.519", "H -0.441 -0.756 1.840", "H -1.039 0.674 1.952", "H -1.886 0.853 -1.692", "H 1.527 -2.030 0.004", "H -0.340 -2.316 -1.146"], "the reactants' complex": ["O 1.837 -0.769 0.307", "Ga 0.540 -0.320 1.553", "O -1.056 -0.970 0.624", "O 0.332 1.633 1.172", "As 0.501 -0.675 3.939", "O -2.640 0.971 -0.156", "O -0.688 -2.095 -1.715", "O 1.124 -0.098 -2.150", "O -0.350 1.996 -1.318", "H 2.735 -0.669 0.656", "H -0.885 -1.471 -0.239", "H 0.080 1.861 0.218", "H -0.290 2.100 1.755", "H 2.015 -0.508 4.043", "H 0.604 -2.188 3.759", "H -1.719 -0.247 0.380", "H -3.336 0.676 -0.763", "H -1.974 1.427 -0.719", "H -0.256 -2.963 -1.701", "H -0.007 -1.468 -2.061", "H 1.540 -0.316 -1.266", "H 1.845 -0.047 -2.795", "H -0.158 2.838 -1.757", "H 0.204 1.302 -1.767"], "saddle 1": ["O -2.989 -2.481 -0.816", "Ga -1.578 -1.499 -0.159", "O -0.258 -2.487 0.706", "O -0.671 -1.073 -1.870", "As -1.832 0.575 1.071", "O 1.563 0.117 -1.508", "O 0.969 1.553 1.679", "O 1.869 -0.913 1.026", "O 1.321 2.803 -0.735", "H -3.758 -2.444 -0.228", "H -0.086 -3.336 0.272", "H -1.216 -0.600 -2.522", "H 0.214 -0.552 -1.766", "H -2.679 1.492 0.237", "H -2.746 0.312 2.234", "H 1.119 -1.575 0.961", "H 1.826 -0.259 -0.634", "H 1.460 1.079 -1.337", "H 1.167 2.078 0.862", "H -0.334 1.226 1.492", "H 2.623 -1.377 1.418", "H 1.391 0.664 1.523", "H 2.080 3.386 -0.895", "H 0.544 3.313 -1.015"], "intermediate 1": ["O -1.299 1.194 -1.832", "Ga -0.947 0.233 -0.304", "O 1.164 -2.149 1.579", "O 0.615 -0.859 -0.603", "As -2.669 -1.414 0.318", "O 2.567 0.576 -1.525", "O -0.467 1.331 1.097", "O 0.960 2.384 -2.728", "O 0.102 -0.263 3.204", "H -1.726 0.662 -2.522", "H -0.111 0.395 2.489", "H 0.842 -1.499 2.260", "H 1.419 -0.344 -0.956", "H -3.897 -0.816 0.927", "H -3.189 -2.244 -0.813", "H 2.112 -2.258 1.752", "H 2.060 1.286 -2.005", "H -2.213 -2.416 1.331", "H -1.141 2.001 1.286", "H 3.099 0.132 -2.203", "H 0.992 3.268 -2.331", "H 0.095 1.996 -2.428", "H 0.897 -1.383 0.223", "H 0.736 0.184 3.785"], "saddle 2": ["O 2.647 -0.266 -1.705", "Ga 1.160 -0.426 -0.675", "O 1.065 -0.316 1.153", "O 0.661 -2.283 -1.009", "As 1.504 2.873 -0.309", "O -2.184 1.189 0.093", "O -0.420 0.326 -1.513", "O -1.533 -2.870 0.165", "O -1.473 -0.737 1.851", "H 3.022 0.624 -1.620", "H 1.408 0.535 1.469", "H 1.351 -2.941 -0.823", "H -0.202 -2.586 -0.532", "H 1.645 3.764 -1.535", "H 2.381 3.750 0.573", "H -2.048 0.568 0.855", "H -1.923 2.065 0.420", "H -0.496 -0.569 1.727", "H -1.152 0.699 -0.877", "H -0.857 -0.248 -2.165", "H -1.520 -3.717 0.637", "H -1.607 -2.172 0.866", "H 0.203 3.518 0.149", "H -1.632 -0.781 2.805"], "the products' complex": ["O 1.812 -1.246 1.155", "Ga 1.451 0.157 0.043", "O 2.805 1.199 -0.564", "O 0.389 -0.402 -1.485", "As -0.358 3.317 -1.486", "O -1.762 -0.208 2.019", "O 0.135 1.164 1.018", "O -1.278 -2.259 -1.022", "O -0.495 -2.551 1.550", "H 2.566 -1.777 0.856", "H 2.468 1.910 -1.132", "H 0.895 -0.615 -2.288", "H -0.305 -1.158 -1.330", "H 0.921 3.239 -2.307", "H -0.523 4.818 -1.667", "H -1.890 -0.016 2.961", "H -1.394 -1.128 1.978", "H 0.429 -2.185 1.470", "H -0.655 0.639 1.431", "H -0.226 1.904 0.474", "H -1.092 -2.482 -0.074", "H -2.190 -1.930 -1.040", "H -1.262 2.955 -2.655", "H -0.443 -3.348 2.098"]}, "run_times": ["search by a learned potential (OrbMol-v2) plus a model of solvation (24 atoms): 593 s on 32 vCPUs (AMD EPYC).", "convergence of saddles, with the descents to their ends, by B3LYP-D4 in C-PCM water, in PySCF, 2 runs (24 atoms): 511 to 586 s each on 8 vCPUs (AMD EPYC, Intel Xeon).", "relaxation of the lowest candidates by B3LYP-D4 in C-PCM water, in PySCF, 3 runs (24 atoms): 417 to 519 s each on 8 vCPUs (AMD EPYC, Intel Xeon).", "search by a learned potential (OrbMol-v2) plus a model of solvation, 5 runs (11 to 24 atoms): 94 to 799 s each on 16 vCPUs (AMD EPYC, Intel Xeon).", "vibrations by B3LYP-D4 in C-PCM water, in PySCF, 5 runs (24 atoms): 635 to 701 s each on 16 vCPUs (AMD EPYC, Intel Xeon).", "def2-TZVPD single points in PySCF, in four functionals in SMD water, and in ωB97M-V also in C-PCM and a vacuum, 10 runs (3 to 24 atoms): 18 to 961 s each on 4 vCPUs (AMD EPYC, Intel Xeon).", "relaxation of the lowest candidates by B3LYP-D4 in C-PCM water, in PySCF, 5 runs (3 to 13 atoms): 17 to 180 s each on 4 vCPUs (AMD EPYC).", "vibrations by B3LYP-D4 in C-PCM water, in PySCF, 5 runs (3 to 13 atoms): 7 to 272 s each on 4 vCPUs (AMD EPYC, Intel Xeon).", "search by a learned potential (OrbMol-v2) plus a model of solvation, 3 runs (3 to 10 atoms): 10 to 220 s each on 4 vCPUs (AMD EPYC)."]}